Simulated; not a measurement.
{"material": "amorphous Si₇₄Al₁₈Y₈ oxide", "family": "silicate glasses and oxynitrides", "design": {"base": "Si", "second": "Y", "second_percent": 8, "third": "Al", "third_percent": 18, "fourth": null, "fourth_percent": 0, "nitrogen": 0}, "nominal_atomic_percent": {"Al": 6.27, "O": 65.16, "Si": 25.78, "Y": 2.79}, "method": "One cell of this glass, which learned potentials quenched from the melt and DFT then relaxed. One cell's values scatter about the glass's. Springs kept the hot anions from pairing. So fast a quench leaves more disorder than a real glass has, and the composition may really crystallise or unmix. VASP then calculated the cells in r²SCAN+rVV10 at one k-point, without spin. A cell counts as relaxed if no force is over 0.15 eV/Å. A learned potential proposes how the ions follow a strain or a field, and directions in which it slides are pinned. That can leave one cell's modulus a fifth too high. The moduli are Voigt's averages, an upper bound. Neighbours are counted within 1.32 times the cation's usual distance to its three nearest anions, and their means are over the cations. The mean bond length averages each kind of bond's median. The formation energy is from the elements' crystals and molecules, whose runs had their own cutoff and k-meshes, with no correction. The electrons' responses are plain r²SCAN's. The spectrum is of independent electrons on a finer mesh, with the empty bands raised by HSE06's shift. Tauc's line is fitted where α is 30,000 to 200,000 per cm, and no gap is given where it ends well below the cells' lowest transitions. The index is at 633 nm, from ε∞ in a finite field, with that spectrum's dispersion.", "check_against_measurements": {"summary": "Against measurements on dense films and bulk glasses of oxides and oxynitrides, this method's mean error, and its root-mean-square error in a change, were: density 1% low and 5% (45 cases); Young's modulus 18% low and 21% (29 cases); index 1% high and 3% (34 cases); dielectric constant κ 3% low and 37% (76 cases); Tauc gap 13% low and 23% (31 cases, and 1 with no value). Over amorphous materials of all sorts, they were 1% high and 2% for 50 bond lengths, and 1% high and 13% for 53 coordination numbers. No formation energy or thermal conductivity was compared.", "properties": {"density": {"bar": "met", "least_change_taken_as_resolved": "12%"}, "Young's modulus": {"bar": "missed, with an error in a change of 21% (23% among films), against a bar of 11% and 64% for predicting no change", "least_change_taken_as_resolved": "26%"}, "refractive index": {"bar": "missed, with an error in a change of 4.1% among films, against a bar of 3.5% and 19% for predicting no change", "least_change_taken_as_resolved": "7%"}, "dielectric constant κ": {"bar": "missed, with an error in a change of 37% (45% among films), against a bar of 15% and 90% for predicting no change", "least_change_taken_as_resolved": "57%"}, "Tauc gap": {"bar": "missed, with an error in a change of 23%, against a bar of 9% and 39% for predicting no change", "least_change_taken_as_resolved": "26%"}, "mean bond length": {"bar": "missed, with an error in a change of 2.7% among films, against a bar of 2% and 22% for predicting no change", "least_change_taken_as_resolved": "4%"}, "mean coordination number": {"bar": "missed, with an error in a change of 13% (15% among films), against a bar of 10% and 69% for predicting no change", "least_change_taken_as_resolved": "17%"}}}, "atoms_in_the_cell": {"Al": 6, "O": 64, "Si": 26, "Y": 2}, "density_g_per_cm3": 2.525, "youngs_modulus_gpa": 61.034, "mean_coordination": 4.088, "mean_bond_length_angstrom": 1.701, "formation_energy_ev_per_atom": -3.015, "static_dielectric_constant": 5.193, "refractive_index": 1.527, "tauc_gap_ev": 6.457, "bulk_modulus_gpa": 43.164, "shear_modulus_gpa": 24.137, "electronic_dielectric_constant": 2.305, "hse06_gap_between_levels_at_gamma_ev": 6.292, "failures": [], "structure_from_the_learned_potential": {"cubic_cell_side_angstrom": 11.164, "positions_angstrom": {"Al": [[0.527, 7.932, 6.166], [9.187, 6.138, 2.027], [4.946, 7.405, 7.951], [7.262, 7.925, 3.915], [7.908, 11.014, 3.014], [8.261, 10.751, 0.325]], "O": [[2.82, 1.267, 4.567], [3.365, 7.238, 8.63], [3.238, 0.127, 2.299], [7.128, 0.428, 1.479], [7.351, 9.568, 3.6], [6.986, 10.935, 7.475], [4.836, 5.105, 1.824], [2.405, 4.718, 8.431], [4.676, 0.359, 8.317], [8.227, 3.229, 5.521], [9.607, 5.347, 5.491], [7.85, 1.137, 4.206], [2.548, 11.162, 6.904], [9.432, 10.94, 1.97], [5.187, 4.651, 4.508], [4.828, 11.029, 5.72], [8.232, 4.939, 7.738], [10.536, 4.911, 2.291], [6.065, 7.029, 3.121], [0.334, 0.943, 7.698], [2.58, 9.845, 4.583], [6.197, 6.407, 8.473], [1.255, 6.643, 7.046], [8.939, 7.047, 3.53], [0.127, 2.565, 1.045], [2.29, 5.542, 1.42], [3.656, 6.341, 3.903], [8.152, 0.347, 9.976], [1.25, 7.591, 4.473], [4.939, 2.545, 6.742], [9.026, 3.357, 0.595], [4.033, 7.29, 0.514], [0.281, 10.414, 0.527], [6.501, 2.984, 0.742], [3.867, 5.958, 6.588], [4.853, 1.029, 0.413], [3.985, 2.721, 9.209], [3.625, 9.853, 0.209], [2.565, 8.467, 2.304], [6.571, 2.058, 8.748], [5.476, 1.884, 2.919], [8.92, 1.377, 7.738], [10.021, 7.859, 5.882], [4.041, 4.965, 10.531], [2.246, 1.061, 0.115], [10.428, 8.738, 9.913], [8.193, 9.063, 0.094], [9.743, 7.064, 0.707], [2.383, 2.636, 2.2], [0.745, 0.718, 2.813], [1.936, 3.521, 10.68], [8.545, 7.008, 9.481], [7.493, 7.203, 5.511], [10.224, 1.465, 5.433], [7.368, 4.778, 10.215], [5.178, 8.983, 7.365], [0.631, 9.519, 6.797], [1.329, 10.263, 9.229], [0.277, 9.45, 3.045], [9.634, 2.699, 3.157], [7.736, 5.227, 1.692], [1.613, 8.279, 11.008], [10.341, 3.394, 7.129], [2.37, 4.404, 4.894]], "Si": [[11.066, 10.687, 2.074], [1.186, 10.709, 7.67], [9.19, 7.943, 10.648], [7.577, 5.809, 8.984], [0.626, 9.42, 10.418], [10.125, 3.398, 1.765], [5.958, 1.644, 1.425], [5.417, 10.541, 7.243], [2.959, 8.46, 0.717], [10.302, 1.759, 7.053], [3.194, 11.085, 5.444], [9.068, 2.145, 4.546], [7.593, 4.144, 0.509], [9.092, 4.271, 6.578], [5.092, 5.821, 3.227], [7.646, 0.848, 8.55], [9.032, 6.852, 5.217], [2.587, 6.164, 7.737], [1.688, 2.478, 0.688], [2.294, 1.22, 3.036], [3.506, 0.209, 0.695], [3.742, 5.706, 0.762], [3.111, 3.973, 9.672], [1.708, 8.891, 3.602], [5.015, 1.967, 8.24], [3.7, 5.218, 5.148]], "Y": [[5.934, 2.408, 4.912], [1.424, 5.579, 3.301]]}}, "structure_relaxed_by_dft": {"cubic_cell_side_angstrom": 11.125, "positions_angstrom": {"Al": [[0.506, 7.917, 6.152], [9.152, 6.12, 2.016], [4.887, 7.332, 7.839], [7.225, 7.902, 3.893], [7.876, 10.983, 3.008], [8.242, 10.724, 0.334]], "O": [[2.83, 1.277, 4.553], [3.345, 7.233, 8.643], [3.228, 0.126, 2.284], [7.114, 0.445, 1.478], [7.306, 9.544, 3.595], [6.985, 10.863, 7.457], [4.813, 5.048, 1.837], [2.419, 4.695, 8.382], [4.676, 0.329, 8.285], [8.209, 3.229, 5.507], [9.588, 5.344, 5.46], [7.818, 1.129, 4.212], [2.566, 0.004, 6.887], [9.399, 10.907, 1.972], [5.184, 4.649, 4.525], [4.843, 11.009, 5.683], [8.221, 4.934, 7.713], [10.494, 4.895, 2.28], [6.042, 7.01, 3.079], [0.358, 0.957, 7.688], [2.6, 9.805, 4.567], [6.142, 6.36, 8.399], [1.215, 6.636, 7.06], [8.903, 7.042, 3.51], [0.113, 2.532, 1.042], [2.275, 5.505, 1.431], [3.651, 6.333, 3.903], [8.172, 0.347, 9.941], [1.245, 7.553, 4.482], [4.915, 2.549, 6.729], [8.992, 3.353, 0.563], [4.036, 7.243, 0.53], [0.298, 10.363, 0.545], [6.465, 2.977, 0.716], [3.865, 6.021, 6.589], [4.845, 1.006, 0.388], [3.962, 2.676, 9.193], [3.607, 9.801, 0.198], [2.546, 8.424, 2.295], [6.556, 2.033, 8.722], [5.435, 1.888, 2.901], [8.895, 1.385, 7.682], [9.96, 7.867, 5.868], [4.028, 4.922, 10.502], [2.234, 1.052, 0.102], [10.383, 8.722, 9.87], [8.151, 9.038, 0.11], [9.698, 7.026, 0.68], [2.376, 2.64, 2.184], [0.742, 0.723, 2.825], [1.898, 3.509, 10.622], [8.485, 7.016, 9.421], [7.443, 7.164, 5.484], [10.215, 1.47, 5.403], [7.323, 4.79, 10.178], [5.137, 8.922, 7.272], [0.64, 9.503, 6.771], [1.343, 10.228, 9.209], [0.271, 9.415, 3.066], [9.576, 2.684, 3.129], [7.704, 5.197, 1.704], [1.603, 8.217, 10.96], [10.336, 3.401, 7.102], [2.37, 4.412, 4.938]], "Si": [[11.031, 10.647, 2.086], [1.204, 10.682, 7.655], [9.141, 7.926, 10.598], [7.528, 5.804, 8.934], [0.628, 9.379, 10.386], [10.08, 3.386, 1.744], [5.929, 1.641, 1.408], [5.416, 10.479, 7.203], [2.949, 8.407, 0.71], [10.293, 1.766, 7.026], [3.203, 11.053, 5.424], [9.039, 2.14, 4.533], [7.555, 4.136, 0.496], [9.077, 4.268, 6.554], [5.082, 5.796, 3.222], [7.644, 0.833, 8.516], [8.993, 6.843, 5.196], [2.55, 6.171, 7.752], [1.671, 2.467, 0.672], [2.292, 1.224, 3.025], [3.492, 0.196, 0.677], [3.729, 5.662, 0.771], [3.097, 3.94, 9.632], [1.71, 8.85, 3.603], [4.999, 1.941, 8.217], [3.705, 5.229, 5.164]], "Y": [[5.897, 2.371, 4.899], [1.41, 5.536, 3.315]]}}, "run_times": ["melt and quench on the learned potential PET-MAD-S 1.6 (with VASP's single points, to correct its pressure), 6 runs (98 to 103 atoms): 6,265 to 9,932 s each on 4 vCPUs (AMD EPYC).", "r²SCAN+rVV10 relaxation in VASP, 6 runs (98 to 103 atoms): 278 to 774 s each on 16 vCPUs (AMD EPYC, Intel Xeon).", "r²SCAN response to a field in VASP, 4 runs (98 to 103 atoms): 1,264 to 2,246 s each on 16 vCPUs (AMD EPYC).", "r²SCAN+rVV10 force constants in VASP, 4 runs (98 to 103 atoms): 539 to 786 s each on 16 vCPUs (AMD EPYC).", "r²SCAN+rVV10 elastic constants in VASP, 6 runs (98 to 103 atoms): 740 to 5,887 s each on 16 vCPUs (AMD EPYC, Intel Xeon).", "HSE06 levels in VASP, 4 runs (98 to 103 atoms): 130 to 358 s each on 16 vCPUs (AMD EPYC, Intel Xeon).", "r²SCAN optical spectrum in VASP, 4 runs (98 to 103 atoms): 445 to 711 s each on 16 vCPUs (AMD EPYC, Intel Xeon).", "r²SCAN response to a field in VASP (again, by damped steps, as the Born charges had missed their sum rule), 2 runs (98 to 103 atoms): 1,282 to 2,387 s each on 16 vCPUs (AMD EPYC, Intel Xeon)."]}